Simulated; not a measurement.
{"formula": "KNpS3", "space_group": "Pm-3m", "property": "orbital make-up of the electronic states", "method": {"name": "r²SCAN+rVV10, with Löwdin's projections of the states", "program": "our DFT code", "known_error": "In our tests on 61 crystals, our DFT code and VASP agreed within 0.05 eV on a centre and 1 point on a share nine times in ten, but another choice of orbitals often changes a share by 10 to 60% of itself, and typically moves a centre by 0.1 eV, or by 0.3 for an early metal's d and 0.7 for a metal's p."}, "notes": ["Our DFT code projects the states on free atoms' orbitals, made orthogonal by Löwdin's method, and our own script averages over energy, so counts and shares are approximate.", "A shell's centre is the mean energy of the middle 80% of its filled states, over all its element's atoms, and its marks are the means around their 10% and 90% points. Its count includes its share of the bonds, so a formally empty shell has one too.", "Energies are from the Fermi level, and states are counted down to −12 eV, or −17 for K 3p, Np 6d and S 3p. A shell may have gaps between its marks, so its centre is a mean and needn't be a level. Weight in a distant band can pull a mark far out, and the centre too.", "In reality the 5f states of Np are much changed by spin–orbit coupling and by correlation, which are left out, so their figures are only a rough guide.", "Densities of states are of both spins, and are converged to about 5%, except beside narrow peaks and in dips. Those at the Fermi level are averaged over about 0.1 eV, so beside a steep edge they take in its tail.", "The empty d shell of K isn't projected on, though those of Ca, Sr and Ba are. So the other atoms' figures take in part of that weight, and can read up to about a fifth higher than they would beside one of those three.", "The rest of the states lies in shells that aren't named, such as most elements' outer s, or in no orbital, as between the atoms. Most metals' empty p shells aren't projected on, so their neighbours' counts and shares take in part of that weight.", "The d shell of Np is wide enough to take in part of the neighbours' states, so its weight in the filled states and at the Fermi level can be too high.", "The remaining notes are on the crystal's structure and ground state.", "A partly filled 5f shell has several states in r²SCAN, and a calculation can end in one that is up to 0.1 eV per atom above the lowest, with another gap and another ranking of the magnetic orders.", "The ground state's moments on neptunium are the spins alone, without the orbital moments that spin–orbit coupling brings. The real moments on neptunium, and their order, may be quite different, or they may vanish.", "r²SCAN puts the filled 5f levels of neptunium too high and the empty ones too low, which can close a gap, and then makes its magnetic order unreliable.", "r²SCAN+rVV10 can give a metal moments that are too large, or that the real one lacks, and can choose the wrong order."], "values": {"filled_shells": {"K 3p": {"electrons_per_atom": 6.0, "centre_eV": -13.51, "lower_mark_eV": -13.6, "upper_mark_eV": -13.5}, "Np 6d": {"electrons_per_atom": 2.7, "centre_eV": null, "lower_mark_eV": null, "upper_mark_eV": -2.2}, "Np 5f": {"electrons_per_atom": 3.9, "centre_eV": -1.52, "lower_mark_eV": -2.7, "upper_mark_eV": -0.3}, "S 3p": {"electrons_per_atom": 4.4, "centre_eV": -2.35, "lower_mark_eV": -3.7, "upper_mark_eV": -1.0}}, "states_at_the_fermi_level_per_eV_per_atom": 0.42, "mean_states_per_eV_per_atom_in_ranges_from_the_fermi_level": {"−1.5 to 0 eV": 0.64, "−0.3 to 0 eV": 0.51, "0 to 0.3 eV": 0.38, "0 to 1.5 eV": 0.95}, "shares_at_the_fermi_level_percent": {"Np 5f": 58, "S 3p": 35, "Np 6d": 2, "the rest": 5}, "states_at_the_fermi_level_per_eV_per_atom_of_its_element": {"Np 6d": 0.05, "Np 5f": 1.23, "S 3p": 0.24}}, "structure": {"cell": {"a": 5.15}, "sites": [["K", "1a", 0, 0, 0], ["Np", "1b", 0.5, 0.5, 0.5], ["S", "3c", 0, 0.5, 0.5]], "relaxed_in": "r²SCAN+rVV10", "starting_structure": "a calculated one from the Alexandria database"}, "ground_state": {"method": "r²SCAN+rVV10", "program": "our DFT code", "energy_above_hull_meV_per_atom": 186, "magnetic_order": "ferromagnetic"}, "notes_on_the_results": {"notes": ["Part of Np 6d lies far down, among the s bands, which pull its lower mark down to −12.2 eV, and can pull its centre too, which comes out at −4.82 eV, so neither is given as a value.", "Within 1.5 eV of the Fermi level the density of states, per eV and atom and averaged over about 0.1 eV, is highest (1.96) at +1.25 eV. It stays above half of that from +1.02 to +1.48 eV. Within 1.5 eV of the Fermi level it is lowest (0.30) at −0.55 eV."]}, "run_times": {"this_property": ["Our DFT code, r²SCAN+rVV10 single point with density of states, 2 runs (5 atoms, 13×13×13 k-mesh for the density of states, spin-polarised): 37 s (7×7×7 k-mesh) and 67 s (11×11×11 k-mesh) on 16 vCPUs (Intel Xeon)."]}}